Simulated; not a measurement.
{"formula": "Ca2SeS", "space_group": "P4/mmm", "property": "lattice thermal conductivity", "of": {"temperature_K": 600}, "method": {"name": "the phonons' Boltzmann equation with three-phonon, four-phonon and isotope scattering, and wave-like tunnelling between branches, on forces from r²SCAN", "program": "The DFT code, phono3py 4.13 and FourPhonon 1.3, with our own scripts for the force constants", "known_error": "In our test of r²SCAN near 300 K on 44 crystals that are bonded in three dimensions, it lay typically 13% above single crystals' measured values and 50% above polycrystals', and one in ten was off by a factor of 2."}, "notes": ["Se and S are ordered here on sites with like surroundings, over which a real sample may mix them at random. The conductivity is the ordered model's. Scattering by disorder is left out, so the disordered alloy's may be several times lower, above all where it mixes unlike masses.", "The conductivity is a mean over directions, for the perfect lattice as it is at 0 K, whether or not that survives to this temperature.", "The force constants were fitted to the forces in 96 randomly displaced supercells, with Born charges found by perturbation theory with r²SCAN.", "The strongest bonds set the cubic forces' share, which says little of a loosely held atom.", "The carriers' medians are weighted by the heat that each mode carries, and that of the free path needn't be the product of the other two. These medians follow whichever modes still carry the heat, so more scattering can raise them.", "Branches are counted from the lowest at each wavevector.", "The phonons' mesh has 3,757 wavevectors, and a listed mode's share of the heat is that of all its equivalent wavevectors together. The modes nearest Γ also stand for the longer waves that the mesh misses, so their shares, and those of the lowest frequencies, depend on the mesh. The four-phonon rates are sampled at random, so the lifetime and share of a mode that is scattered mostly that way can be far off.", "Tunnelling between branches is in the conductivity, and is left out of the shares of the heat and of the medians.", "An element's sites are numbered in the order in which the structure lists them.", "Wavevectors q are in the reciprocal axes of the conventional cell.", "The remaining notes are on the crystal's structure and ground state.", "The gap in r²SCAN is typically 20 to 30% too narrow, by our tests."], "caution": "Some of these results are doubtful; see the notes after them.", "values": {"conductivity_W_per_m_K": 5.7, "conductivity_by_axis_W_per_m_K": {"a": 6.0, "b": 6.0, "c": 5.0}, "isotopically_pure_conductivity_W_per_m_K": 5.8, "conductivity_in_100_nm_grains_W_per_m_K": 3.9, "conductivity_by_axis_within_one_100_nm_grain_W_per_m_K": {"a": 4.2, "b": 4.2, "c": 3.4}, "frequency_below_which_heat_is_carried_in_100_nm_grains_cm-1": {"50%": 101, "90%": 179}, "percent_of_heat_by_the_lowest_three_branches_in_100_nm_grains": 72, "lattice_thermal_diffusivity_mm2_per_s": 3.5, "isochoric_heat_capacity_MJ_per_m3_K": 1.65, "heat_carriers": {"median_free_path_nm": 16, "median_speed_km_per_s": 2.9, "median_lifetime_ps": 6.3, "percent_of_heat_capacity_that_carries_half_the_heat": 2.5}, "frequency_below_which_heat_is_carried_cm-1": {"50%": 76, "90%": 155}, "percent_of_heat_by_frequency_cm-1": {"0 to 20": 9, "20 to 40": 20, "40 to 60": 13, "60 to 80": 10, "80 to 100": 12, "100 to 120": 15, "120 to 140": 9, "140 to 160": 3, "160 to 180": 2, "180 to 200": 2, "over 200": 4}, "percent_of_heat_by_branch": {"1": 43, "2": 21, "3": 16, "4": 5, "5": 4, "6": 5, "7 to 12": 6}, "modes_that_carry_the_most_heat": [{"branch": 1, "at": "q = (1/17, 0, 0)", "equivalent_wavevectors": 4, "frequency_cm-1": 15, "speed_km_per_s": 3.1, "lifetime_ps": 290, "percent_of_heat": 4.5}, {"branch": 1, "at": "q = (1/17, 1/17, 1/13)", "equivalent_wavevectors": 8, "frequency_cm-1": 25, "speed_km_per_s": 3.1, "lifetime_ps": 140, "percent_of_heat": 3.1}, {"branch": 3, "at": "q = (1/17, 0, 1/13)", "equivalent_wavevectors": 8, "frequency_cm-1": 36, "speed_km_per_s": 5.5, "lifetime_ps": 37, "percent_of_heat": 2.8}, {"branch": 1, "at": "q = (1/17, 1/17, 0)", "equivalent_wavevectors": 4, "frequency_cm-1": 21, "speed_km_per_s": 3.0, "lifetime_ps": 210, "percent_of_heat": 2.5}, {"branch": 2, "at": "q = (1/17, 1/17, 0)", "equivalent_wavevectors": 4, "frequency_cm-1": 21, "speed_km_per_s": 3.1, "lifetime_ps": 160, "percent_of_heat": 1.9}, {"branch": 2, "at": "q = (0, 0, 1/13)", "equivalent_wavevectors": 2, "frequency_cm-1": 14, "speed_km_per_s": 3.1, "lifetime_ps": 290, "percent_of_heat": 1.9}, {"branch": 1, "at": "q = (0, 0, 1/13)", "equivalent_wavevectors": 2, "frequency_cm-1": 14, "speed_km_per_s": 3.1, "lifetime_ps": 290, "percent_of_heat": 1.9}, {"branch": 3, "at": "q = (1/17, 0, 0)", "equivalent_wavevectors": 4, "frequency_cm-1": 27, "speed_km_per_s": 5.6, "lifetime_ps": 31, "percent_of_heat": 1.5}], "heat_capacity_weighted_anharmonic_linewidth_percent_of_frequency": 2.8, "that_linewidth_without_four_phonon_scattering_percent": 1.2, "cubic_forces_at_classical_thermal_displacements_percent_of_harmonic": 22, "four_phonon_percent_of_heat_carrying_phonons_scattering": 19, "tunnelling_percent_of_conductivity": 3}, "structure": {"cell": {"a": 4.115, "c": 5.819}, "sites": [["Ca", "1a", 0, 0, 0], ["Ca", "1d", 0.5, 0.5, 0.5], ["Se", "1b", 0, 0, 0.5], ["S", "1c", 0.5, 0.5, 0]], "relaxed_in": "r²SCAN", "starting_structure": "a calculated one from the Alexandria database"}, "ground_state": {"method": "r²SCAN", "program": "dft", "energy_above_hull_meV_per_atom": 16, "magnetic_order": "none"}, "notes_on_the_results": {"notes": ["The conductivity would be 40% higher without four-phonon scattering, and unchanged in the relaxation-time approximation. The rise without four-phonon scattering is more than those collisions' share suggests, partly since it rests on modes with little other scattering, which are sampled coarsely.", "Our own correction for the longest sound waves, which phono3py's mesh samples poorly, gives 8% of the conductivity.", "The grains' walls are taken to scatter every phonon. The conductivity in grains includes 0.19 W/(m K) of tunnelling, which was calculated again with the walls' scattering added to the modes' widths. The values by axis within one grain include tunnelling.", "Tunnelling isn't calculated again for the mean values without four-phonon scattering and with one isotope of each element, but is held at 0.19 W/(m K).", "By the fitted force constants, the lowest optical mode at Γ is 103 cm⁻¹, moving the atoms mostly perpendicular to c, with 52% of its kinetic energy on Ca (44% on Ca1), 29% on Se and 19% on S; and the lowest mode of the waves that double the cell, at Z, is 68 cm⁻¹, moving the atoms mostly perpendicular to c, with 70% of its kinetic energy on Se and 30% on Ca (30% on Ca2). A mode can be low because its atoms are heavy, so these shares needn't show which atom is held most loosely.", "A separate calculation of its harmonic spectrum, by frozen waves, found no imaginary mode at its own wavevectors.", "The remaining notes are on the crystal's structure and ground state.", "Another structure of this formula, one from Alexandria in space group R-3m, lies 9 meV per atom below the crystal."]}, "run_times": {"this_property": ["Drawing of randomly displaced supercells: 1 s on 4 vCPUs (AMD EPYC).", "r²SCAN single point, 84 runs: from 9 s (16 atoms, 2×2×2 k-mesh) to 37 s (28 atoms, 12 k-points) on 4 vCPUs (Intel Xeon), summing to 32 min.", "r²SCAN single point, 16 runs: from 5 s to 36 s (both of those: 32 atoms, 12 k-points) on 16 vCPUs, summing to 3.1 min.", "r²SCAN DFPT permittivity and Born charges with their ground state (4 atoms, 150 k-points, further k-points of its own for the field's response): 9 s on 4 vCPUs (AMD EPYC).", "phono3py and FourPhonon, phonon Boltzmann transport with three-phonon scattering and randomly sampled four-phonon processes, after a fit of force constants to given forces (4 atoms, 3,757 three-phonon q-points): 2.5 min on 16 vCPUs (Intel Xeon).", "Together these used 3.6 vCPU-hours."]}}